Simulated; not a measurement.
{"formula": "ZrAg", "space_group": "P4/nmm", "property": "phonon-limited electrical resistivity", "method": {"name": "Harmonic phonons and their coupling to the electrons by linear response in r²SCAN, without spin–orbit coupling, and then the Boltzmann equation, whose result our own script scales to the converged plasma energy", "program": "dft", "known_error": "In our tests it gave 0.35 to 1.6 times the measured resistivities of 37 compounds, and typically 0.85 times."}, "notes": ["The mesh of phonons stands for a supercell 12 Å wide. The electrons' smearing of 0.4 eV, with which the phonons were calculated, can hide a weak charge-density wave. For the sums over the Fermi surface, the phonons and their coupling were interpolated onto a much denser mesh.", "The resistivity that is given without an axis is the inverse of the conductivity's mean over directions, the mean free path is a mean too, and the plasma energy a root mean square.", "The mean free path isn't scaled to the converged plasma energy, and its convergence with the mesh for the Fermi surface wasn't checked. With an eighth of the points on the mesh for the Fermi surface, the resistivity comes out within 1%, and the wire's differs by under 1%. The full mesh's density of states is within 3% of the converged one. The phonons' own mesh wasn't refined. At q = (0, 0, 0.5), q = (0.5, 0, 0), q = (0.5, 0, 0.5) and q = (0.5, 0.5, 0) in the reciprocal axes of the cell that is given, where a distortion would double the primitive cell, the phonons are merely interpolated, so an instability there could be missed.", "In our tests on 20 superconductors, λ in r²SCAN was typically 1.5 times the value inferred from experiment."], "structure": {"origin_choice": 2, "cell": {"a": 3.48, "c": 6.607}, "sites": [["Zr", "2c", 0.25, 0.25, 0.1443], ["Ag", "2c", 0.25, 0.25, 0.6128]], "relaxed_in": "r²SCAN", "starting_structure": "a measured one from the Crystallography Open Database"}, "values": {"resistivity_300K_microohm_cm": 16, "resistivity_by_axis_300K_microohm_cm": {"a": 15, "c": 18}, "resistivity_rise_300K_percent_per_K": 0.36, "resistivity_77K_microohm_cm": 2.7, "resistivity_of_8nm_wire_along_best_of_three_axes_300K_microohm_cm": 30, "current_weighted_mean_free_path_300K_nm": 8.7, "drude_lifetime_300K_fs": 15, "electronic_thermal_conductivity_by_wiedemann_franz_300K_W_per_m_K": 46, "plasma_energy_eV": 4.5, "plasma_energy_by_axis_eV": {"a": 4.6, "c": 4.2}, "root_mean_square_fermi_speed_1e6_m_per_s": 0.53, "states_of_both_spins_at_fermi_level_per_eV_per_atom": 0.55, "electron_phonon_coupling_lambda": 0.28, "transport_electron_phonon_coupling": 0.29, "phonon_energy_below_which_half_of_the_transport_coupling_lies_meV": 15, "phonon_energy_below_which_half_of_the_resistivity_at_77K_lies_meV": 12}, "ground_state": {"method": "r²SCAN", "program": "dft", "energy_above_hull_meV_per_atom": 0, "magnetic_order": "none"}, "notes_on_the_results": {"notes": ["In μΩ cm, the resistivity is 1207 times the transport coupling, λ_tr, over the square of the plasma energy in eV, times 0.97 for how fully 300 K excites the phonons, and times 0.98 for the rest: the current favours the states that scatter least, and the bands change within kT of the Fermi level. The rise with temperature and the value at 77 K are by Ziman's formula, which at 77 K lay 10 to 80% above the full Boltzmann equation in our tests.", "The wire is a square one along a, the best of three directions at right angles, whose walls scatter every electron diffusely. Wires in other directions may differ: in our two tests on cubic metals, they gave up to 7% more in NiAl, and about twice as much in ReO₃."]}, "run_times": {"this_property": ["r²SCAN single point (4 atoms, 128 k-points): 8 s on 4 vCPUs (Intel Xeon).", "r²SCAN relaxation (4 atoms, 486 k-points, 3 steps): 7 s on 4 vCPUs (Intel Xeon).", "r²SCAN relaxation (4 atoms, 2,700 k-points, 3 steps): 10 s on 16 vCPUs (AMD EPYC).", "r²SCAN DFPT electron–phonon coupling with its ground state, Boltzmann resistivity and Eliashberg equations (4 atoms, 486 k-points, 18-point q-mesh, 9,216-point fine k- and q-mesh): 46 min on 16 vCPUs (Intel Xeon).", "Together these used 12 vCPU-hours."]}}